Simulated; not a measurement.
{"step": "cyclo[CH(SiH)CHCHCHCH]* → cyclo[CH(Si)CHCHCHCH]* + H*", "face": "HfSi(210)", "about": "Part of a network of reactions for the thermal atomic layer deposition of HfSi on itself. The slab was cut from the crystal at rev-vdW-DF2's lattice (a = 6.878, b = 3.778, c = 5.234 Å), and is 6.0 Å thick, with its lowest 42% of atoms held and Si outermost. In rev-vdW-DF2 it had the lowest surface energy of 39 endings of 9 low-index faces that aren't polar, each in its smallest cell, at chemical potentials midway between those of the film's equilibria with its two neighbouring solids. In rev-vdW-DF2's tests of this slab with Cl, CO and an adatom, a finer k-mesh than the energies' moved an energy of adsorption by up to 0.004 eV (0.2%), a wider cell (where the site was the same) by 0.009 eV (0.5%), and more held layers by 0.07 eV (4.1%), where the percentages are of those energies' mean size.", "method": "Plane-wave PAW DFT in our DFT code. rev-vdW-DF2 made the structures and vibrations, from starts that learned potentials proposed, and r²SCAN+rVV10, optB88-vdW and RPBE are single points on those structures. optB88-vdW is close kin to rev-vdW-DF2, so their agreement shows little, and RPBE has no dispersion, so it binds large fragments too weakly. A star marks what is adsorbed. Each fragment is alone in its cell on a clean face, where a film that grows is crowded and rough. Energies are electronic, with no zero-point energy unless they say so. The slab is Hf24Si24, with its lowest 20 atoms held, in a cell of 1.07 nm² by 22.5 Å, with a dipole correction. Its k-mesh is 2×2 shifted for structures and 3×3 for energies, which are extrapolated from a Gaussian smearing of 0.2 eV. Each energy had a search for lower electronic states. rev-vdW-DF2's also tested for a magnet, and the other methods have spin only where it found one. Wavenumbers are with the slab held still, so by the reduced mass the stretch of a bond to one of its atoms is too low, by up to about half where that atom is much the lighter. Reactants and products are each at their lowest found, and apart, from runs that aren't among those timed here. Atoms count as bonded within 1.22 times the sum of their covalent radii plus 0.1 Å, and hollows of different stacking aren't told apart.", "search": "The learned potential PET-MAD began 18 scans and 40 guesses with the bonds half made, and refined the lowest, which it also tried at 24 other places. Another learned potential climbed from 32 copies of the lowest tops. DFT tried 3 of the lowest paths, and a lower one may exist. Moves between sites and conformers are taken to be faster than the step. One calculator jumped between all these structures, which is the likely cause of any warning on its trajectory's energy.", "known_errors": ["Against 15 barriers of small molecules on Ru, Rh, Ir and NiAl, derived from measurements (three are those of functionals that match molecular beams, one of them RPBE), the mean absolute error was 0.41 eV (46% of the mean size) in rev-vdW-DF2, 0.50 (55%) in r²SCAN+rVV10, 0.35 (39%) in optB88-vdW and 0.16 (18%) in RPBE. On average rev-vdW-DF2 put the 7 from the gas 0.56 eV (77%) too low, the 5 splittings on the surface 0.29 eV (31%) too low and the 3 recombinations 0.28 eV (22%) too high. In rev-vdW-DF2, 29 differences between them of over 0.2 eV (0.87 on average) were 58% off, and 86% had the right sign. So rev-vdW-DF2 missed our pass mark (0.2 eV and 25%, with differences under 50% off and 85% right in sign). RPBE met it. Trends between faces are barely tested. No measured case had a halogen, a precursor or a large ligand, or was on Mo or a silicide.", "A random 162 steps were searched again on PET-MAD alone, about three times as hard and from another seed. In rev-vdW-DF2 its top was over 0.1 eV lower (about 14% of a typical barrier) in 24, and that much higher in 11. Only 10 of the lower ones were converged saddles that lead to the products, and those were at most 0.5 eV lower.", "As a test of the program alone, VASP made r²SCAN+rVV10 single points on the same structures for 1099 steps of smaller fragments without spin. Its barriers differed from our DFT code's by a mean 0.004 eV (0.6% of their mean size), and by at most 0.03."], "outcome": "The top is a saddle that was converged on DFT's forces, with a negative curvature along its mode. DFT relaxations from its two sides gave the structures before and after it. Those could stop at 0.05 eV/Å, so either may be a shelf and no true minimum.", "top_above_the_reactants_eV": {"rev-vdW-DF2": 0.59, "r²SCAN+rVV10": 0.69, "optB88-vdW": 0.69, "RPBE": 0.65, "range": "0.10 eV, 15% of their mean size (0.10 eV without RPBE)"}, "reaction_energy_eV": {"rev-vdW-DF2": 0.33, "r²SCAN+rVV10": 0.4, "optB88-vdW": 0.43, "RPBE": 0.4, "range": "0.10 eV, 26% of their mean size (0.10 eV without RPBE)", "signs": "agree"}, "rates": {"about": "By transition-state theory, at kT/h over the highest in free energy of the top and the two sides, with no tunnelling, diffusion or count of equivalent paths. Where two fragments meet, a constant is per site, and is to be multiplied by both coverages. The adsorbate's atoms vibrate harmonically on a rigid slab, with imaginary modes and those under 50 cm⁻¹ raised to that, which understates the entropy of what is loosely bound.", "°C": [200, 300, 400], "forward": {"rev-vdW-DF2_zero_point_change_to_the_top_eV": -0.07, "rev-vdW-DF2_prefactor_over_the_top_at_300_°C_per_s": "9.7e+12", "log10_rate_constant_per_s": {"rev-vdW-DF2": [7.4, 8.4, 9.2], "r²SCAN+rVV10": [6.3, 7.6, 8.4], "optB88-vdW": [6.4, 7.6, 8.5], "RPBE": [6.7, 7.9, 8.7], "range": [1.1, 0.8, 0.8], "range_without_RPBE": [1.1, 0.8, 0.8]}}, "backward": {"rev-vdW-DF2_zero_point_change_to_the_top_eV": -0.05, "rev-vdW-DF2_prefactor_over_the_top_at_300_°C_per_s": "7.8e+12", "log10_rate_constant_per_s": {"rev-vdW-DF2": [10.6, 11.1, 11.4], "r²SCAN+rVV10": [10.3, 10.8, 11.1], "optB88-vdW": [10.6, 11.1, 11.4], "RPBE": [10.7, 11.1, 11.4], "range": [0.4, 0.3, 0.3], "range_without_RPBE": [0.3, 0.3, 0.3]}}}, "in_rev-vdW-DF2": {"apart": {"cyclo[CH(SiH)CHCHCHCH]*": "Si to 2 Hf and 1 Si; H to 1 Hf; C to 1 Hf", "H*": "H to 2 Hf", "cyclo[CH(Si)CHCHCHCH]*": "Si to 3 Hf and 1 Si; C to 1 Hf"}, "along_the_path": {"before": {"eV_against_the_top_on_the_structures_mesh": -0.52, "parting_Si1–H2_Å": 1.6, "bonded": "Si to 2 Hf and 1 Si; H to 1 Hf; C to 1 Hf"}, "top": {"eV_against_the_top_on_the_structures_mesh": 0.0, "parting_Si1–H2_Å": 2.27, "bonded": "Si to 2 Hf and 1 Si; H to 1 Hf; C to 1 Hf"}, "after": {"eV_against_the_top_on_the_structures_mesh": -0.3, "parting_Si1–H2_Å": 3.23, "bonded": "Si to 3 Hf and 1 Si; H to 2 Hf; C to 1 Hf"}}, "at_the_top": {"bonds_to_the_slab_Å": {"Si1–Si(s)": [2.54], "Si1–Hf(s)": [2.59, 2.68], "H2–Hf(s)": [1.97], "C9–Hf(s)": [2.62]}, "own_bonds_Å": {"Si1–C3": 2.0, "C3–C5": 1.47, "C5–C7": 1.37, "C7–C9": 1.45, "C3–C11": 1.48, "C9–C11": 1.39}, "bader_charge_e": -0.82, "bader_charges_e": {"Si1": 0.25, "C3": -0.51, "C5": -0.05, "C7": -0.03, "C9": -0.19, "C11": -0.13}, "work_function_eV": {"clean": 4.4, "with_it": 3.99}, "d_band_centre_of_the_bonded_atoms_when_clean_eV": 1.4, "largest_move_of_a_slab_atom_Å": 0.21, "wavenumbers_cm-1": "742i 70 82 99 142 172 210 219 240 407 511 566 636 704 732 786 804 825 881 887 951 979 1020 1048 1090 1220 1264 1324 1360 1392 1488 3042 3043 3120 3135 3139", "structure_Å": "Si1 0.00 0.00 1.18; H2 1.91 1.19 0.90; C3 -0.91 0.57 2.87; H4 -1.02 -0.34 3.47; C5 -0.09 1.70 3.34; H6 0.90 1.59 3.79; C7 -0.70 2.87 2.99; H8 -0.30 3.87 3.14; C9 -1.97 2.58 2.36; H10 -2.76 3.31 2.16; C11 -2.13 1.20 2.32; H12 -3.05 0.65 2.09; Si(s) -1.46 -0.05 -0.91; Hf(s) 1.04 1.20 -0.86; Hf(s) 0.39 -2.14 -0.39; Hf(s) -1.94 2.48 -0.25"}}, "run_times": ["a search for a fragment's poses with the learned potential PET-MAD (60 atoms): 428 s on 16 vCPUs (AMD EPYC).", "a search for a step's saddles with the learned potential PET-MAD (60 atoms): 419 s on 16 vCPUs (AMD EPYC).", "rev-vdW-DF2 search for a saddle and its ends in our DFT code, with the learned potential PET-MAD choosing the steps (60 atoms): 599 s on 16 vCPUs (Intel Xeon).", "rev-vdW-DF2 relaxation of a slab in our DFT code (48 atoms): 69 s on 16 vCPUs (Intel Xeon).", "rev-vdW-DF2 single point on a slab in our DFT code, with a search for lower electronic states, 3 runs (48 to 60 atoms): 25 to 248 s each on 16 vCPUs (AMD EPYC, Intel Xeon).", "r²SCAN+rVV10 single point on a slab in our DFT code, with a search for lower electronic states, 2 runs (48 to 60 atoms): 90 to 110 s each on 16 vCPUs (AMD EPYC).", "optB88-vdW single point on a slab in our DFT code, with a search for lower electronic states, 2 runs (48 to 60 atoms): 34 to 50 s each on 16 vCPUs (AMD EPYC).", "RPBE single point on a slab in our DFT code, with a search for lower electronic states, 2 runs (48 to 60 atoms): 24 to 36 s each on 16 vCPUs (AMD EPYC).", "searches for saddles and their ends with a learned potential, and not DFT (60 atoms): 18 s on one shared H100.", "rev-vdW-DF2 force constants of an adsorbate by finite differences in our DFT code, 2 runs (60 atoms): 343 to 754 s each on 16 vCPUs (AMD EPYC, Intel Xeon)."]}